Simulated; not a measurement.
{"formula": "Sr3RhC4", "space_group": "C2/m", "property": "optical response and colour of a metal", "method": {"name": "r²SCAN", "program": "dft", "known_error": "In our tests on 21 metals, its reflectance near 633 nm missed the measured one by 4 percentage points in the median, but by 19 to 28 in copper, TiN and AuAl₂, and in an earlier test by 38 in VN."}, "notes": ["The spectrum is that of independent particles, without local fields or spin–orbit coupling. The free electrons' damping isn't calculated, but taken as 0.1 eV. The transitions between bands are smeared by 0.1 eV, and their lifetimes, which would smooth peaks and dips, are left out.", "A reflectance is a flat surface's at normal incidence, and the colour is that of its mirror reflection in daylight. They and ε are means over polarisations. The film is free-standing and has that mean ε, and the sunlight is AM1.5G. The sphere is far smaller than the wavelength, and a value for a range is a mean over photon energy.", "The lowest plasmon is taken as the first energy at which ε₁ rises through zero with an ε₂ under 2, or under 5 if that zero is sharp. The strongest peak of energy loss can lie far higher. Over 8 eV ε₁ often grazes zero, so the plasmon can be many eV wide, and another zero could have counted. Its energy hasn't been tested against measurement."], "values": {"unscreened_plasma_energy_of_free_electrons_eV": 2.25, "least_unscreened_plasma_energy_over_polarisations_eV": 1.95, "polarisation_of_plasmon_and_onset": "in the direction in which the crystal conducts best", "lowest_plasmon_eV": 12.75, "interband_onset_eV": null, "reflectance_percent": {"450 nm": 28, "550 nm": 29, "633 nm": 27, "650 nm": 27}, "permittivity_at_633_nm": {"ε1": 5.8, "ε2": 5.1}, "interband_ε2": {"0.5 eV": 16, "0.75 eV": 8.0, "1 eV": 3.5, "1.25 eV": 2.7, "1.5 eV": 4.2, "2 eV": 4.9, "3 eV": 8.2, "5 eV": 3.7}, "colour_CIELAB": {"L*": 60, "a*": -3, "b*": 0, "C*": 3}, "sunlight_absorbed_by_an_opaque_piece_percent": 70, "daylight_through_a_10_nm_film_percent": 51, "width_of_hyperbolic_range_eV": 0.0, "absorption_of_a_small_sphere_in_water_um2_per_um3": {"400 to 700 nm": 15, "700 to 1350 nm": 8.9}, "mean_interband_ε2_from_800_to_2500_nm": 5.9}, "structure": {"cell": {"a": 17.401, "b": 3.968, "c": 4.37, "beta": 96.85}, "sites": [["Sr", "2a", 0, 0, 0], ["Sr", "4i", 0.1739, 0, 0.7208], ["Rh", "2d", 0, 0.5, 0.5], ["C", "4i", 0.3301, 0, 0.7577], ["C", "4i", 0.3985, 0, 0.6713]], "relaxed_in": "r²SCAN", "starting_structure": "a calculated one from the Alexandria database"}, "ground_state": {"method": "r²SCAN", "program": "dft", "energy_above_hull_meV_per_atom": 0, "magnetic_order": "none"}, "notes_on_the_results": {"notes": ["The free electrons' plasma energy is 2.25 eV (2.5 along b, 2.3 at 18° from a and 1.9 at 25° from c). The plasmon is given for light polarised in the direction in which the crystal conducts best. That polarisation's ε₁ first rises through zero at 1.01 eV, but with an ε₂ of 4.0 that is too damped to count as a plasmon. With such a loss a zero counts only if its width is under a fifth of its energy, and this one's width is 0.49 eV. The lowest zero that is sharp, or has little loss, is the plasmon at 12.75 eV.", "Up to 8 eV, the mean ε₂ of the transitions between bands has a local peak of 8.8 at 2.6 eV. For light polarised in the direction in which the crystal conducts best, the ε₂ of the transitions between bands is already over 1 at 0.3 eV, the lowest energy that is looked at, so no onset is given. A clear window, in which it stays under 1 just above the plasmon, is looked for only where the plasmon lies under 5 eV.", "At 633 nm, by axis, ε is 2.6 + 5.7i along b, 3.7 + 4.3i at 35° from c and 11 + 5.2i at 28° from a. Depending on the polarisation, the reflectance runs from 21 to 32%, a contrast of 11 points.", "Between 0.5 and 5 eV, a small sphere of it in water absorbs with its most prominent peak at 4.08 eV, where its cross-section for each volume is 49 μm² per μm³ and ε is −1.9 + 3.4i for the polarisation that absorbs most. The sphere's plasmon needs ε₁ near −3.5 and a small ε₂.", "From 2.90 eV to 4.50 eV, ε₁ is negative for one polarisation and positive for another, and that is the widest of several such stretches. But to count as hyperbolic it has to be larger in size than ε₂ in both, and no such range is 0.05 eV wide. Within that stretch it comes nearest at 3.24 eV, where ε is −6.1 + 9.5i at 18° from a and 4.0 + 3.2i at 24° from c."]}, "run_times": {"this_property": ["r²SCAN single point with independent-particle optics (8 atoms, 384 k-points, 192-point k-mesh for the optics, 97 bands, k·p interpolation between the k-points): 60 s on 4 vCPUs (AMD EPYC)."]}}